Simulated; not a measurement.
{"formula": "MgAl2Si6O16", "space_group": "P1", "property": "refractive index and optical absorption", "method": {"name": "r²SCAN by independent particles, moved to HSE06's gap, without excitons, local fields, phonons or spin–orbit coupling", "program": "dft", "known_error": "In our tests on 54 crystals with direct gaps over 1.2 eV, it missed the refractive index measured below the gap by 3% on average, while Abbe numbers were about a quarter too high, and absorption near the edge was often only half the measured."}, "notes": ["The onsets share the error of HSE06's gap. In our tests on 19 crystals other than halides to which it gave over 6 eV, HSE06 missed the measured gap, mostly an edge of absorption, by 0.65 eV on average, and was usually too narrow.", "The remaining notes are on the crystal's structure and ground state.", "The gap in r²SCAN is typically 20 to 30% too narrow, by our tests."], "caution": "The crystal's structure or ground state is in some doubt; see the notes after the results.", "values": {"refractive_index_at_long_wavelengths": 1.5, "electronic_permittivity": 2.24, "refractive_index_at_589_nm": 1.51, "refractive_index_at_589_nm_by_polarisation": {"at 34° from a": 1.5, "at 23° from c": 1.51, "at 37° from b": 1.51}, "birefringence_at_long_wavelengths": 0.014, "birefringence_at_589_nm": 0.015, "abbe_number": 82, "onset_of_direct_absorption_at_1_per_μm_eV": 7.37, "onset_above_band_gap_eV": 0.76, "onset_of_direct_absorption_at_10_per_μm_eV": 8.81, "direct_absorption_at_589_nm_per_μm": 0, "efficiency_of_an_ideal_solar_cell_0.5_μm_thick_by_direct_absorption_percent": 0.0}, "structure": {"cell": {"a": 4.937, "b": 8.611, "c": 8.105, "alpha": 88.45, "beta": 95.85, "gamma": 89.6}, "sites": [["Mg", "1a", 0.1102, 0.0631, 0.0101], ["Al", "1a", 0.3141, 0.6748, 0.9707], ["Al", "1a", 0.5419, 0.1837, 0.7588], ["Si", "1a", 0.0304, 0.3666, 0.8747], ["Si", "1a", 0.0011, 0.2798, 0.2604], ["Si", "1a", 0.2123, 0.5951, 0.3522], ["Si", "1a", 0.499, 0.0937, 0.3827], ["Si", "1a", 0.6981, 0.7682, 0.4659], ["Si", "1a", 0.8051, 0.8505, 0.8394], ["O", "1a", 0.1179, 0.8502, 0.9327], ["O", "1a", 0.1388, 0.4104, 0.3765], ["O", "1a", 0.1598, 0.5311, 0.8519], ["O", "1a", 0.2571, 0.2229, 0.8676], ["O", "1a", 0.3131, 0.6223, 0.1755], ["O", "1a", 0.2193, 0.1299, 0.2503], ["O", "1a", 0.455, 0.647, 0.4903], ["O", "1a", 0.426, 0.1187, 0.5648], ["O", "1a", 0.6315, 0.7215, 0.9188], ["O", "1a", 0.5833, 0.9171, 0.3475], ["O", "1a", 0.722, 1.0309, 0.8813], ["O", "1a", 0.7667, 0.3343, 0.7513], ["O", "1a", 0.8157, 0.8355, 0.6421], ["O", "1a", 0.7295, 0.2113, 0.326], ["O", "1a", 0.9394, 0.6926, 0.3763], ["O", "1a", 0.9397, 0.3244, 0.0655]], "relaxed_in": "r²SCAN", "starting_structure": "a calculated one from the Materials Project"}, "ground_state": {"method": "r²SCAN", "program": "dft", "energy_above_hull_meV_per_atom": 70, "magnetic_order": "none"}, "notes_on_the_results": {"notes": ["Every transition is moved up by 1.15 eV, which makes the least direct gap 6.64 eV, as in HSE06. The band gap in HSE06 is 6.62 eV, and without phonons nothing is absorbed between the two.", "The transition across r²SCAN's least direct gap, at Γ, is weak: its Kane energy 2|p|²/m is 0.01 eV, as a mean over polarisations. The first transition at that point whose mean Kane energy is 1 eV or more lies 1.82 eV higher.", "Direct absorption that is under 1 per μm, but can still matter in a thick piece, begins at the least direct gap of 6.64 eV.", "Some polarisation reaches 1 per μm at 7.29 eV, and at 7.85 eV all of them do, a spread of 0.56 eV. The first polarisation lies at 37° from a and the last at 37° from c, 76° apart.", "Up to 14 eV, the mean ε₂, smoothed by 0.1 eV, has a peak of 2.6 at 12.1 eV.", "The remaining notes are on the crystal's structure and ground state.", "The crystal's relaxation moved far from the starting structure."]}, "run_times": {"this_property": ["HSE06 single point with band energies (25 atoms, 18 k-points, bands at 6 k-points): 40 s on 16 vCPUs (Intel Xeon).", "r²SCAN single point with independent-particle optics (25 atoms, 54 k-points, 142 bands, k·p interpolation between the k-points): 74 s on 16 vCPUs (Intel Xeon).", "r²SCAN single point with independent-particle optics (25 atoms, 54 k-points, 1 k-point for the optics, 47 empty bands): 14 s on 16 vCPUs (AMD EPYC).", "Together these used 34 vCPU-minutes."]}}